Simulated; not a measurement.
{"property": "core-level binding energies and their shifts (XPS)", "surface": "bare bixbyite Y₂O₃(111)", "species": "HCOOH (formic acid), adsorbed whole. 2 of its O are each bonded to 1 Y of the surface; its C is bonded to 1 O of the surface.", "structure_from": "r²SCAN+rVV10 in our DFT code relaxed it, after a search with a learned potential. It's the lowest structure found in which the adsorbate stays whole, but the search also met a lower product of a reaction. In that functional it lies at -1.64 eV from the clean slab and the free adsorbate.", "series": ["Core levels after adsorption of HCOOH on bare oxides, changing the oxide", "Core levels after adsorption of HCOOH on bixbyite Y₂O₃(111), changing how the surface is ended"], "slab": "The slab was cut from the bulk crystal, with 3 trilayers, of which the lowest is held. Its back is bare and relaxed. Here its cell has 74 O, 48 Y, C and 2 H in all, on 1.94 nm², which makes 0.52 of the added species per nm².", "definition": "A binding energy is the energy that takes one electron out of that atom's core shell, with the other electrons relaxed and the nuclei held, as in the main line of an X-ray photoelectron spectrum (XPS). It counts from the clean face's vacuum level, with the substrate's own lines held where they are on the clean face, as spectra are aligned in practice. A measured spectrum counts from the sample's Fermi level, and so lies several eV lower, so it's the distances between the lines here, the substrate's included, that compare with one. A shift is this line less the other, so that a positive one is a higher binding energy. Its initial-state part is the change in the depth of the shell's Kohn–Sham level without a hole, and its final-state part is the rest, which is negative where the hole is better screened. Satellites, multiplets and vibrations are left out.", "method": "Plane-wave PAW DFT in VASP 6.6.1, in r²SCAN, HSE06 and PBEsol, all on that one structure, with a cutoff of 450 eV, real-space projectors, Gaussian smearing of 0.05 eV, the Γ point, and the Coulomb kernel cut off across the vacuum. The PAW files are O, Y_sv, C and H. Each energy is the difference of two self-consistent total energies, with and without the hole (ΔSCF). The hole is spherical and has no spin, and the rest of the core is frozen. The runs have no spin. The electron leaves the slab. Our own classical correction turns the thin slab, with a hole in every cell, into a thick solid with one hole. It treats the hole as a charge in a layered dielectric (after Komsa and Pasquarello, Phys. Rev. Lett. 110, 095505, 2013), whose permittivity is the slab's own answer to a field in r²SCAN. With a hole the bands' fillings are held, with few or no empty bands, so VASP's warnings of too few bands and of their order are expected. The energy is minimised until a step gains under 3 meV, or for at most 16 steps (twice, if those still gain over 30), in PBEsol from the ground state's orbitals, and then in each other functional from the last one's. That aims at the state which grows out of the ground state, though where the hole pulls an empty level down, electrons can drift into it. Charges are Bader's, from critic2, and count the hole's own. They're only a rough guide to a shift, since a hole makes its atom's basin swell, and the border between two atoms of one element moves easily. So a species' gain of Bader electrons overstates what the hole draws from the slab, most of all where its atom is bonded to the surface. A bond here is a distance within about 0.4 Å of the sum of two covalent radii.", "scale": "The calculation gives only differences, so each functional is made to match one measured line of each element, which no shift depends on: O 1s at 539.9 eV in H2O gas (as given by Ozaki et al., 2016); C 1s at 290.84 eV in CH4 gas (as given by Wang and Chong, 2025); Y 3d5/2 at 155.8 eV from the Fermi level in yttrium (as given by the X-Ray Data Booklet), with HSE06 made to match r²SCAN on YCp3 gas instead. ", "known_errors": "Our lab check was on OH, water and small molecules on oxides, half of them on TiO₂. r²SCAN missed 14 measured shifts between two lines of one element in one sample by 0.30 eV on average, or 11% of their mean size (HSE06 by 0.31 eV and PBEsol by 0.29 eV), and by 1.1 at most, and had the right sign in 14 of the 14 of 0.2 eV or more. It missed 4 distances between lines of unlike elements by 0.34 eV on average, or 0.16% (HSE06 by 0.26 eV and PBEsol by 0.53 eV), and by 0.5 at most. That met our own marks. It had no case like this one, with such a species on this sort of substrate, so these values' errors may be larger. A transition metal's own line in a compound is less sure: r²SCAN missed 6 measured shifts of Ti, Cr, Fe and Co between gases by 0.45 eV on average, or 18% (HSE06 by 0.30 eV). The scale of Y is set in a metallic crystal, and carries over to other materials less well. On such scales r²SCAN's binding energies of gases were off from measurements by -0.1 to +0.1 eV for Sn, -1.2 to -0.3 eV for Ti, -1.1 to -0.3 eV for Cr, +0.3 to +0.4 eV for Fe and +0.2 to +0.9 eV for Co (at most 0.3%), and no other element was tested. A distance between such a line and another element's has that error too, and shifts between like compounds should be surer. On the molecules by which we chose the PAW files, r²SCAN's shifts differed on average from those of all-electron PySCF, whose whole core relaxes, by 0.03 eV for O (2%; 8 molecules; 0.05 eV in the final-state part alone), 0.05 eV for C (1%; 10 molecules; 0.03 eV in the final-state part alone) and 0.01 eV for Y (1%; 3 molecules; 0.03 eV in the final-state part alone). In tests on a few insulators and semiconductors, a line moved by 0.03 eV on average and 0.16 at most with the holes twice as far apart, at the same coverage (21 holes, in PBEsol); by 0.03 eV on average and 0.10 at most with a thicker slab (9 holes, in PBEsol); by 0.01 eV on average and 0.08 at most with a finer k-mesh (15 holes, in PBEsol); by 0.03 eV on average and 0.13 at most with a cutoff of 600 eV and exact projectors (9 holes, in r²SCAN). Between our thin slabs of one compound, the distance of the substrate's own lines from each other varies by up to about 0.4 eV (0.7 in SrTiO₃). No shift of a surface species from a free molecule was checked against measurements, and such a one also has the error of the face's vacuum level. The lines are for this coverage, and include the field of the species in the other cells. In three PBEsol tests outside metals, a quarter of the coverage moved a line by 0.14 to 0.37 eV, or 14 to 27% of the species' change to the vacuum level. A line also depends on its structure: bonds 0.02 Å shorter moved one molecule's Hf 4f by 0.22 eV.", "substrate": {"about": "Its own lines are of a hole on one atom near the clean slab's middle, which is only 4 Å under its outermost atoms, moved by their initial-state shifts to the mean of that element's atoms there.", "binding_energy_eV": {"Y 3d5/2": {"r²SCAN": 160.76, "HSE06": 160.86, "PBEsol": 160.67}, "O 1s": {"r²SCAN": 533.81, "HSE06": 533.75, "PBEsol": 534.05}}, "standard_deviation_of_those_atoms'_levels_in_r²SCAN_eV": {"Y": 0.09, "O": 0.18}, "electronic_permittivity_in_the_slab's_middle_in_r²SCAN": 3.9, "change_of_the_vacuum_level_from_the_clean_face's_in_r²SCAN_eV": 0.18}, "lines": [{"line": "O 1s", "atom": "O1", "which_is": "O in HCOOH, bonded to C, and to Y of the surface", "atoms_like_it_with_itself": 1, "bond_lengths_ang": {"C": [1.31], "surface Y": [2.27]}, "height_over_the_clean_face's_outermost_heavy_atom_ang": 1.1, "binding_energy_eV": {"r²SCAN": 535.35, "HSE06": 535.31, "PBEsol": 535.45}, "shifts": [{"from": "the substrate's own line", "eV": {"r²SCAN": 1.54, "HSE06": 1.56, "PBEsol": 1.4}, "initial-state_part_in_r²SCAN_eV": 0.25, "final-state_part_in_r²SCAN_eV": 1.29}, {"from": "free HCOOH's O bonded to C", "eV": {"r²SCAN": -3.53, "HSE06": -3.56, "PBEsol": -3.51}, "initial-state_part_in_r²SCAN_eV": -1.58, "final-state_part_in_r²SCAN_eV": -1.95}], "in_r²SCAN": {"bader_charge_without_and_with_the_hole_e": [-1.32, -0.73], "species'_gain_of_bader_electrons_with_the_hole": 0.27, "correction_for_the_hole's_images_already_included_eV": 1.79}}, {"line": "C 1s", "atom": "C2", "which_is": "C in HCOOH, bonded to H and 2 O, and to O of the surface", "atoms_like_it_with_itself": 1, "bond_lengths_ang": {"H": [1.1], "O": [1.31, 1.53], "surface O": [1.42]}, "height_over_the_clean_face's_outermost_heavy_atom_ang": 1.0, "binding_energy_eV": {"r²SCAN": 293.44, "HSE06": 293.61, "PBEsol": 293.32}, "shifts": [{"from": "free HCOOH's C bonded to H and 2 O", "eV": {"r²SCAN": -2.29, "HSE06": -2.3, "PBEsol": -2.27}, "initial-state_part_in_r²SCAN_eV": -0.21, "final-state_part_in_r²SCAN_eV": -2.08}], "in_r²SCAN": {"bader_charge_without_and_with_the_hole_e": [1.57, 0.45], "species'_gain_of_bader_electrons_with_the_hole": 0.66, "correction_for_the_hole's_images_already_included_eV": 1.8}}, {"line": "O 1s", "atom": "O3", "which_is": "O in HCOOH, bonded to H and C, and to Y of the surface", "atoms_like_it_with_itself": 1, "bond_lengths_ang": {"H": [0.96], "C": [1.53], "surface Y": [2.42]}, "height_over_the_clean_face's_outermost_heavy_atom_ang": 1.3, "binding_energy_eV": {"r²SCAN": 537.42, "HSE06": 537.44, "PBEsol": 537.44}, "shifts": [{"from": "the substrate's own line", "eV": {"r²SCAN": 3.61, "HSE06": 3.69, "PBEsol": 3.39}, "initial-state_part_in_r²SCAN_eV": 2.05, "final-state_part_in_r²SCAN_eV": 1.56}, {"from": "free HCOOH's O bonded to H and C", "eV": {"r²SCAN": -3.34, "HSE06": -3.31, "PBEsol": -3.33}, "initial-state_part_in_r²SCAN_eV": -1.39, "final-state_part_in_r²SCAN_eV": -1.95}], "in_r²SCAN": {"bader_charge_without_and_with_the_hole_e": [-1.19, -0.74], "species'_gain_of_bader_electrons_with_the_hole": 0.23, "correction_for_the_hole's_images_already_included_eV": 1.83}}, {"line": "Y 3d5/2", "atom": "Y4", "which_is": "surface Y bonded to 5 O, and to O of the species", "atoms_like_it_with_itself": 2, "bond_lengths_ang": {"O": [2.17, 2.23, 2.28, 2.29, 2.42], "species O": [2.27]}, "height_over_the_clean_face's_outermost_heavy_atom_ang": -1.2, "binding_energy_eV": {"r²SCAN": 160.97, "HSE06": 161.1, "PBEsol": 160.86}, "shifts": [{"from": "the substrate's own line", "eV": {"r²SCAN": 0.21, "HSE06": 0.24, "PBEsol": 0.18}, "initial-state_part_in_r²SCAN_eV": 0.08, "final-state_part_in_r²SCAN_eV": 0.13}], "in_r²SCAN": {"bader_charge_without_and_with_the_hole_e": [2.2, 2.51], "range_of_the_like_atoms'_initial-state_shifts_from_this_one_eV": [0.0, 0.26], "correction_for_the_hole's_images_already_included_eV": 1.6}}, {"line": "O 1s", "atom": "O5", "which_is": "surface O bonded to 3 Y, and to C of the species", "atoms_like_it_with_itself": 1, "bond_lengths_ang": {"Y": [2.3, 2.33, 2.42], "species C": [1.42]}, "height_over_the_clean_face's_outermost_heavy_atom_ang": -0.3, "binding_energy_eV": {"r²SCAN": 535.77, "HSE06": 535.78, "PBEsol": 535.89}, "shifts": [{"from": "the substrate's own line", "eV": {"r²SCAN": 1.96, "HSE06": 2.03, "PBEsol": 1.84}, "initial-state_part_in_r²SCAN_eV": 1.02, "final-state_part_in_r²SCAN_eV": 0.94}], "in_r²SCAN": {"bader_charge_without_and_with_the_hole_e": [-1.33, -0.78], "correction_for_the_hole's_images_already_included_eV": 1.71}}], "agreement_of_the_functionals": {"shifts_whose_sign_they_agree_on": 7, "shifts_whose_sign_they_disagree_on": 0, "their_mean_span": "0.11 eV, or 5% of the shifts' mean size"}, "clean_face's_top_atoms'_binding_energies_in_r²SCAN_eV": ["O bonded to 3 Y, 0.3 Å deep: 533.09", "Y bonded to 6 O, 1.0 Å deep: 160.40", "Y bonded to 5 O, 0.8 Å deep: 160.79", "O bonded to 4 Y, 1.6 Å deep: 533.54"], "structure": {"about": "In Å, with z along the outward normal. The atoms with lines are numbered, and the rest of the species and the slab's nearest atoms follow.", "cell_ang": [[14.966, 0.0, 0.0], [-7.483, 12.961, 0.0], [0.0, 0.0, 20.0]], "atoms": ["O1 0.00 0.00 0.00", "C2 -1.13 -0.66 -0.03", "O3 -2.32 0.28 0.22", "Y4 0.42 0.05 -2.23", "O5 -1.44 -1.20 -1.31", "H -1.94 0.97 0.76", "H -1.25 -1.44 0.74", "O 2.35 1.02 -2.48", "O 0.95 -2.04 -2.82", "O 0.39 0.22 -4.51", "O -1.32 1.51 -2.48", "Y -0.95 -3.29 -2.14", "Y -3.19 0.15 -2.03", "O -2.93 -3.97 -1.39", "O -2.99 -0.17 -4.22", "O -4.96 -1.11 -1.55", "Y 0.65 -1.97 -5.06", "Y 2.49 0.92 -4.89", "O -1.36 -2.80 -4.40", "Y -1.47 1.42 -4.86"]}, "run_times": ["the ground state of a slab in VASP, in PBEsol and then r²SCAN and then HSE06, with its answer to a field (125 atoms): 2,613 s on 16 vCPUs (Intel Xeon).", "a core hole of a slab in VASP, in PBEsol and then r²SCAN and then HSE06, 5 runs (125 atoms): 2,314 to 3,921 s each on 16 vCPUs (AMD EPYC, Intel Xeon)."]}